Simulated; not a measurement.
{"material": "amorphous Sb₂₉Ge₂₁S₅₀", "nominal_atomic_percent": {"Ge": 21.0, "S": 50.0, "Sb": 29.0}, "how_its_cells_were_made": "A learned potential (a NEP) cooled 6 melts of about 100 atoms (starting temperature 1200 K) at 0.7 K/ps, under 0.3 GPa, and another, PET-MAD, annealed them. VASP, in r²SCAN+rVV10 without spin, then relaxed each glass's atoms and volume at 0 K. The melts were cooled under a load, which was chosen to bring six trial glasses near their measured densities. So fast a quench leaves more disorder than a real glass has, and the composition may really crystallise or unmix.", "cell": "Number 3 of 6. One cell's values scatter about the glass's.", "atoms_in_the_cell": {"Ge": 21, "S": 49, "Sb": 28}, "structure": {"method": "A learned potential's quench, last relaxed in r²SCAN+rVV10 by our DFT code.", "cubic_cell_side_angstrom": 13.885, "positions_angstrom": {"Ge": [[13.67, 9.45, 11.3], [12.82, 8.52, 4.03], [11.35, 7.81, 12.56], [4.2, 4.02, 0.71], [1.67, 10.41, 3.42], [10.45, 5.68, 4.3], [12.98, 11.09, 7.99], [12.38, 12.3, 4.54], [12.94, 6.99, 7.72], [10.85, 0.07, 8.95], [11.25, 3.47, 7.74], [3.84, 0.77, 13.84], [12.22, 3.05, 5.45], [1.44, 11.74, 7.25], [11.23, 1.58, 3.59], [13.75, 1.06, 7.49], [1.06, 2.96, 0.36], [6.6, 0.19, 7.55], [11.5, 8.31, 6.1], [2.01, 11.28, 13.84], [11.19, 5.61, 9.09]], "S": [[8.92, 12.2, 10.37], [9.3, 2.36, 7.75], [9.27, 3.13, 11.23], [4.56, 2.61, 12.84], [4.61, 6.82, 6.79], [0.02, 12.66, 13.57], [11.96, 13.87, 6.76], [13.0, 0.2, 2.87], [9.0, 6.22, 9.03], [0.5, 2.47, 5.9], [4.02, 9.93, 5.0], [13.29, 3.55, 1.66], [0.87, 8.23, 5.25], [8.53, 11.5, 0.05], [10.09, 6.0, 12.84], [2.64, 12.0, 1.99], [13.31, 7.14, 11.76], [9.23, 3.84, 4.33], [1.71, 8.35, 1.76], [13.35, 9.03, 8.95], [5.15, 10.23, 13.28], [5.57, 5.73, 0.53], [6.23, 1.98, 6.21], [3.21, 13.19, 12.27], [0.76, 12.38, 5.18], [2.16, 9.53, 10.88], [8.5, 12.99, 7.03], [11.3, 10.61, 6.45], [12.57, 5.24, 4.88], [10.85, 0.87, 13.79], [2.16, 4.91, 0.44], [4.85, 12.89, 6.86], [7.6, 2.8, 1.28], [12.2, 12.19, 9.81], [10.05, 9.08, 11.26], [12.63, 2.21, 9.14], [6.38, 4.24, 8.95], [9.55, 7.16, 5.75], [5.56, 13.62, 0.92], [5.32, 11.19, 10.22], [0.72, 2.42, 12.13], [9.38, 9.98, 3.26], [11.85, 9.0, 0.49], [5.67, 4.57, 4.05], [1.58, 13.88, 8.3], [2.19, 1.27, 1.4], [10.45, 6.37, 2.23], [12.93, 10.57, 3.02], [6.54, 0.86, 9.67]], "Sb": [[3.65, 8.38, 12.57], [5.54, 11.35, 3.59], [4.01, 2.9, 3.13], [5.62, 9.28, 1.6], [6.74, 12.87, 11.26], [7.32, 5.03, 2.27], [7.46, 9.54, 4.73], [8.13, 10.56, 7.36], [5.08, 7.46, 10.23], [1.95, 6.73, 3.59], [7.82, 5.1, 10.89], [1.38, 5.75, 9.03], [11.31, 12.86, 1.41], [4.13, 3.27, 9.03], [9.73, 13.23, 3.8], [7.74, 3.93, 6.71], [4.67, 7.54, 4.39], [0.79, 13.85, 11.65], [11.4, 4.32, 11.52], [8.52, 9.26, 1.05], [3.01, 4.88, 6.8], [2.79, 8.33, 8.65], [10.36, 11.35, 12.17], [12.93, 7.1, 1.74], [5.25, 10.67, 7.83], [6.36, 1.2, 2.73], [10.86, 2.9, 1.24], [3.46, 5.22, 11.03]]}}, "density": {"method": "The volume that VASP's r²SCAN+rVV10 gave after the learned potential's quench.", "known_error": "It was about 4% under the measured density in 32 chalcogenide glasses and films.", "g_per_cm3": 4.04}, "thermal_conductivity": {"method": "Calculated by the harmonic theory of Allen and Feldman, in r²SCAN+rVV10 without spin, by our plane-wave PAW DFT code. That relaxed the cell's atoms again at its volume, to 0.003 eV/Å, and found its force constants by perturbation theory, at 300 eV and Γ. They were interpolated to 4×4×4 wavevectors, with the long-ranged forces of the Born charges. A mode's diffusivity sums its couplings to the others by the heat flux, and we gave that sum's delta function a Gaussian's standard deviation of 0.5 meV, which is four spacings of the lower half of the modes. The modes have Bose–Einstein statistics, and the structure is frozen at every temperature. Anharmonicity, the long free paths of sound waves, any electrons' heat and a film's interfaces are left out.", "known_error": "It usually reads low, and it failed its check on changes. For about 35 chalcogenide glasses and films at room temperature, it gave a median of about 0.75 of the measured value, and 0.6 to 1.15 for eight in ten. Most bulk selenides read about 0.7, as did Ge₂Sb₂Te₅, the best-measured film, while one laboratory's films and two Te-rich glasses mostly read high. It followed the changes among bulk Ge–Ga–Se glasses, but among like tellurides it did worse than assuming none. Other temperatures are unchecked, and many such glasses soften or crystallise below 600 K.", "at_300_k_w_per_m_k": 0.16, "along_x_y_and_z_at_300_k_w_per_m_k": [0.142, 0.17, 0.167], "by_temperature_w_per_m_k": {"100 K": 0.135, "150 K": 0.148, "200 K": 0.154, "250 K": 0.158, "300 K": 0.16, "400 K": 0.162, "500 K": 0.163, "600 K": 0.163}}, "dielectric_response": {"method": "Perturbation theory in r²SCAN+rVV10 by our DFT code, on one shifted k-point, with the ions' part from the harmonic modes at Γ. One soft mode can dominate that part in a cell.", "known_error": "These weren't checked against measurements, and defect levels in a quenched cell's gap can inflate them. In 99 chalcogenide cells the electronic constant was a median 6% above that of a method in VASP, and the static one 9%. In this cell, the program warned that the k-points may be too few for this response.", "electronic_dielectric_constant": 9.78, "static_dielectric_constant": 18.7, "mean_born_charges_e": {"Ge": 2.23, "S": -1.96, "Sb": 1.76}}, "run_times": ["r²SCAN+rVV10 relaxation, perturbation theory with a field and Allen–Feldman sums in our DFT code (98 atoms): 754 s on 16 vCPUs (AMD EPYC)."]}